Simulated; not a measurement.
{"formula": "LaIn3", "space_group": "I4/mmm", "property": "orbital make-up of the electronic states", "method": {"name": "r²SCAN, with Löwdin's projections of the states", "program": "our DFT code", "known_error": "In our tests on 61 crystals, our DFT code and VASP agreed within 0.05 eV on a centre and 1 point on a share nine times in ten, but another choice of orbitals often changes a share by 10 to 60% of itself, and typically moves a centre by 0.1 eV, or by 0.3 for an early metal's d and 0.7 for a metal's p."}, "notes": ["Our DFT code projects the states on free atoms' orbitals, made orthogonal by Löwdin's method, and our own script averages over energy, so counts and shares are approximate.", "A shell's centre is the mean energy of the middle 80% of its filled states, over all its element's atoms, and its marks are the means around their 10% and 90% points. Its count includes its share of the bonds, so a formally empty shell has one too.", "Energies are from the Fermi level, and states are counted down to −12 eV, or −17 for La 5d, In 5s and In 5p. A shell may have gaps between its marks, so its centre is a mean and needn't be a level. Weight in a distant band can pull a mark far out, and the centre too.", "Densities of states are of both spins, and are converged to about 5%, except beside narrow peaks and in dips. Those at the Fermi level are averaged over about 0.1 eV, so beside a steep edge they take in its tail.", "The rest of the states lies in shells that aren't named, such as most elements' outer s, or in no orbital, as between the atoms. Most metals' empty p shells aren't projected on, so their neighbours' counts and shares take in part of that weight.", "The d shell of La is wide enough to take in part of the neighbours' states, so its weight in the filled states and at the Fermi level can be too high.", "The f shell of La is empty in the free atom, so its count is mixed in from other states, and its weight in the filled states and at the Fermi level depends much on the projection.", "These states are calculated without spin–orbit coupling, which would split In 5p."], "caution": "The crystal's structure or ground state is in some doubt; see the notes after the results.", "structure": {"cell": {"a": 4.701, "c": 19.857}, "sites": [["La", "4e", 0, 0, 0.1204], ["In", "4c", 0, 0.5, 0], ["In", "4d", 0, 0.5, 0.25], ["In", "4e", 0, 0, 0.373]], "relaxed_in": "r²SCAN", "starting_structure": "a calculated one from the Alexandria database"}, "values": {"filled_shells": {"La 5d": {"electrons_per_atom": 2.5, "centre_eV": -1.94, "lower_mark_eV": -5.5, "upper_mark_eV": -0.3}, "La 4f": {"electrons_per_atom": 0.1, "centre_eV": -1.27, "lower_mark_eV": -3.9, "upper_mark_eV": -0.2}, "In 5s": {"electrons_per_atom": 1.2, "centre_eV": -4.99, "lower_mark_eV": -7.4, "upper_mark_eV": -2.1}, "In 5p": {"electrons_per_atom": 1.8, "centre_eV": -2.35, "lower_mark_eV": -6.3, "upper_mark_eV": -0.4}}, "states_at_the_fermi_level_per_eV_per_atom": 0.59, "mean_states_per_eV_per_atom_in_ranges_from_the_fermi_level": {"−1.5 to 0 eV": 0.7, "−0.3 to 0 eV": 0.56, "0 to 0.3 eV": 0.55, "0 to 1.5 eV": 0.52}, "shares_at_the_fermi_level_percent": {"In 5p": 47, "La 5d": 38, "In 5s": 8, "La 4f": 3, "the rest": 3}, "states_at_the_fermi_level_per_eV_per_atom_of_its_element": {"La 5d": 0.9, "La 4f": 0.082, "In 5s": 0.066, "In 5p": 0.37}}, "ground_state": {"method": "r²SCAN", "program": "our DFT code", "energy_above_hull_meV_per_atom": 71, "magnetic_order": "none"}, "notes_on_the_results": {"notes": ["Within 1.5 eV of the Fermi level the density of states, per eV and atom and averaged over about 0.1 eV, is highest (0.93) at the upper end of that range. Within 1.5 eV of the Fermi level it is lowest (0.36) at +0.75 eV.", "The remaining notes are on the crystal's structure and ground state.", "The crystal lies 71 meV per atom above another structure of this formula, one built by analogy with a form of LaAl₃, in space group P6_3/mmc.", "Another structure of this formula, one from the Materials Project in space group Pm-3m, lies 62 meV per atom below the crystal."]}, "run_times": {"this_property": ["Our DFT code, r²SCAN single point with density of states (8 atoms, 8×8×8 k-mesh, 14×14×14 k-mesh for the density of states): 30 s on 16 vCPUs (Intel Xeon)."]}}